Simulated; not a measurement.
{"formula": "Ca2Y3Mg2", "space_group": "Cmmm", "property": "relaxed structure and formation energy", "method": {"name": "r²SCAN", "program": "dft", "known_error": "On alloys and other crystals with few anions or none in our tests, it missed measured formation enthalpies by 0.05 eV per atom and volumes by 1.5% on average. Its competing phases and elements may have used any of our builds. Put on one zero, their energies agreed within 0.13 meV per atom in nine of ten, but about one magnetic run in fifty ended in another state."}, "notes": ["A learned potential took the relaxation's first steps, and DFT finished it. No distortion of lower symmetry was looked for, except any that an order of spins or orbitals brings, so the crystal may be unstable against one.", "The hull is built from a list of measured and predicted phases of these elements, in the same method. Most of those were relaxed by a learned potential and then loosely by DFT, which in a few left the potential's cell as it was.", "In our tests the cohesive energies of 22 transition metals missed by 0.4 eV per atom on average, and a compound carries its elements' errors in proportion.", "The states at the Fermi level are averaged over about 0.1 eV.", "A label such as Y1 counts that element's sites, in the structure's order.", "The formation energy is relative to fcc Ca, hcp Y (ferromagnetic in r²SCAN, unlike the real metal; the moments lower that metal by about 40 meV per Y atom) and hcp Mg.", "Our list of phases has no other structure of this formula, so none was compared."], "caution": "Some of these results are doubtful; see the notes after them.", "values": {"formation_energy_eV_per_atom": 0.014, "energy_above_hull_meV_per_atom": 78, "cohesive_energy_eV_per_atom": 2.84, "band_gap_eV": 0.0, "states_at_fermi_level_per_eV_per_atom": 1.09, "unenhanced_sommerfeld_coefficient_mJ_per_K2_per_mol_of_atoms": 2.57, "density_g_per_cm3": 2.84, "volume_Å3_per_atom": 32.99, "magnetic_order": "ferromagnetic", "kind_of_order_is_decided_in_this_method": false, "net_moment_μB_per_formula_unit": 0.34, "dimensions_of_bonding": 3, "is_polar": false, "nearest_neighbours_Å": {"Y–Mg": 3.29, "Ca–Mg": 3.41, "Y–Y": 3.58}, "neighbours": {"Ca": "4 Mg at 3.41 Å and 6 Ca (2 at 3.72, 2 at 3.83 and 2 at 3.84 Å)", "Y1": "12 Y (8 at 3.58, 2 at 3.72 and 2 at 3.84 Å)", "Y2": "4 Mg at 3.29 Å and 8 Y (4 at 3.58, 2 at 3.72 and 2 at 3.84 Å)", "Mg": "4 Y at 3.29 Å and 4 Ca at 3.41 Å"}, "shortest_distances_of_other_pairs_Å": {"Mg–Mg": 3.72}, "lowest_mixture_of_other_formulas": [{"formula": "YMg", "space_group": "Pm-3m", "share_of_atoms": 0.571, "formation_energy_eV_per_atom": -0.112, "structure_is_from": "the Materials Project"}, {"formula": "Ca", "share_of_atoms": 0.286}, {"formula": "Y", "share_of_atoms": 0.143}], "energy_above_that_mixture_meV_per_atom": 78}, "structure": {"cell": {"a": 3.841, "b": 32.317, "c": 3.721}, "sites": [["Ca", "4i", 0, 0.1987, 0], ["Y", "2c", 0.5, 0, 0.5], ["Y", "4i", 0, 0.0738, 0], ["Mg", "4j", 0, 0.3668, 0.5]], "relaxed_in": "r²SCAN", "before_relaxation": {"source": "a calculated one from the Alexandria database", "space_group": "Cmmm", "cell": {"a": 3.739, "b": 33.259, "c": 3.65}, "sites": [["Ca", "4i", 0, 0.2, 0], ["Y", "2c", 0.5, 0, 0.5], ["Y", "4i", 0, 0.0729, 0], ["Mg", "4j", 0, 0.3656, 0.5]]}}, "notes_on_the_results": {"notes": ["The magnetic order is undecided, since the lowest states are too close to rank with confidence. DFT often gives a metal weak moments that the real one lacks, so this one's may not be real."]}, "run_times": {"relaxation_and_ground_state": ["The learned potential PET-MAD, first guess at the structure, which DFT may not use (7 atoms): 10 s on 4 vCPUs (AMD EPYC).", "r²SCAN single point, 8 runs (7 atoms): from 13 s (160 k-points, light settings) to 46 s (160 k-points, spin-polarised, light settings) on 4 vCPUs (AMD EPYC), summing to 2.7 min.", "r²SCAN single point, 5 runs (spin-polarised): from 12 s (14 atoms, 98 k-points, light settings) to 25 s (7 atoms, 400 k-points) on 16 vCPUs (AMD EPYC), summing to 78 s.", "r²SCAN relaxation (7 atoms, 180 k-points, 7 steps): 14 s on 16 vCPUs (AMD EPYC).", "r²SCAN single point with band energies (7 atoms, 400 k-points, bands at 189 k-points, spin-polarised): 27 s on 16 vCPUs (AMD EPYC).", "Together these used 43 vCPU-minutes."]}}